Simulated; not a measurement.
{"formula": "C17H17NO2S", "space_group": "P2_1", "property": "orbital make-up of the electronic states", "method": {"name": "r²SCAN+rVV10, with Löwdin's projections of the states", "program": "our DFT code", "known_error": "In our tests on 61 crystals, our DFT code and VASP agreed within 0.05 eV on a centre and 1 point on a share nine times in ten, but another choice of orbitals often changes a share by 10 to 60% of itself, and typically moves a centre by 0.1 eV, or by 0.3 for an early metal's d and 0.7 for a metal's p."}, "notes": ["Our DFT code projects the states on free atoms' orbitals, made orthogonal by Löwdin's method, and our own script averages over energy, so counts and shares are approximate.", "A shell's centre is the mean energy of the middle 80% of its filled states, over all its element's atoms, and its marks are the means around their 10% and 90% points. Its count includes its share of the bonds, so a formally empty shell has one too.", "Energies are from the valence-band top, and states are counted down to −12 eV. A shell may have gaps between its marks, so its centre is a mean and needn't be a level. Weight in a distant band can pull a mark far out, and the centre too.", "The shares of the highest filled and the lowest empty state are means over any states that are degenerate with them. Those within 0.3 eV can differ, since a flatter band nearby can outweigh that state.", "The rest of the states lies in shells that aren't named, such as most elements' outer s, or in no orbital, as between the atoms.", "The remaining notes are on the crystal's structure and ground state.", "In a crystal of molecules, the gap in r²SCAN+rVV10 was typically 35 to 45% narrower than by G₀W₀ in our tests."], "caution": "Some of these results are doubtful; see the notes after them.", "values": {"filled_shells": {"C 2p": {"electrons_per_atom": 2.8, "centre_eV": -4.85, "lower_mark_eV": -9.4, "upper_mark_eV": -1.2}, "H 1s": {"electrons_per_atom": 0.7, "centre_eV": -5.63, "lower_mark_eV": -9.8, "upper_mark_eV": -2.9}, "O 2p": {"electrons_per_atom": 4.7, "centre_eV": -3.56, "lower_mark_eV": -7.8, "upper_mark_eV": -0.7}, "N 2p": {"electrons_per_atom": 3.8, "centre_eV": -5.97, "lower_mark_eV": -10.9, "upper_mark_eV": -0.9}, "S 3p": {"electrons_per_atom": 4.0, "centre_eV": -2.3, "lower_mark_eV": -6.5, "upper_mark_eV": 0.0}}, "shares_within_0.3_eV_of_the_valence_band_top_percent": {"S 3p": 53, "C 2p": 38, "O 2p": 3, "N 2p": 2, "H 1s": 1, "the rest": 2}, "shares_within_0.3_eV_of_the_conduction_band_bottom_percent": {"C 2p": 81, "O 2p": 5, "S 3p": 4, "H 1s": 1, "the rest": 8}, "shares_of_the_highest_filled_state_percent": {"S 3p": 51, "C 2p": 38, "O 2p": 5, "N 2p": 3, "H 1s": 1, "the rest": 2}, "shares_of_the_lowest_empty_state_percent": {"C 2p": 80, "S 3p": 6, "O 2p": 3, "H 1s": 2, "the rest": 8}}, "structure": {"cell": {"a": 5.286, "b": 8.626, "c": 14.826, "beta": 94.52}, "sites": [["C", "2a", -0.0111, 0, 0.269], ["C", "2a", 0.0845, 0.6981, 0.4333], ["C", "2a", 0.0808, 0.0867, 0.3432], ["C", "2a", 0.0907, 0.5983, 0.0456], ["C", "2a", 0.099, 0.0147, 0.1873], ["C", "2a", 0.1828, 0.5389, 0.1288], ["C", "2a", 0.2246, 0.7127, 0.0033], ["C", "2a", 0.2576, 0.6897, 0.3566], ["C", "2a", 0.2785, 0.1916, 0.3365], ["C", "2a", 0.297, 0.1186, 0.1798], ["C", "2a", 0.3328, 0.5233, 0.3337], ["C", "2a", 0.3883, 0.2088, 0.2537], ["C", "2a", 0.4108, 0.5934, 0.1715], ["C", "2a", 0.4279, 0.4284, 0.4161], ["C", "2a", 0.458, 0.2094, 0.8708], ["C", "2a", 0.4508, 0.7686, 0.0455], ["C", "2a", 0.4801, 0.0259, 0.7402], ["H", "2a", 0.0023, 0.8136, 0.4374], ["H", "2a", -0.0027, 0.076, 0.4071], ["H", "2a", 0.0315, 0.9455, 0.1293], ["H", "2a", 0.0871, 0.0548, 0.9861], ["H", "2a", 0.0725, 0.1159, 0.5765], ["H", "2a", 0.0775, 0.448, 0.16], ["H", "2a", 0.1706, 0.4228, 0.7241], ["H", "2a", 0.1912, 0.6732, 0.4974], ["H", "2a", 0.1548, 0.7569, 0.9376], ["H", "2a", 0.1534, 0.7331, 0.2946], ["H", "2a", 0.159, 0.4659, 0.3057], ["H", "2a", 0.2807, 0.2521, 0.8382], ["H", "2a", 0.314, 0.0936, 0.7157], ["H", "2a", 0.3848, 0.1311, 0.1165], ["H", "2a", 0.4008, 0.2135, 0.4724], ["H", "2a", 0.4433, 0.3579, 0.9869], ["H", "2a", 0.4453, 0.8646, 0.4149], ["O", "2a", 0.4623, 0.9874, 0.5153], ["O", "2a", 0.4809, 0.7797, 0.3741], ["N", "2a", 0.3674, 0.2758, 0.414], ["S", "2a", 0.347, 0.8308, 0.7559]], "relaxed_in": "r²SCAN+rVV10", "starting_structure": "a measured one from the Crystallography Open Database"}, "ground_state": {"method": "r²SCAN+rVV10", "program": "our DFT code", "energy_above_hull_meV_per_atom": 163, "magnetic_order": "none"}, "notes_on_the_results": {"notes": ["What a shell has below the lowest energy that is counted, as in the 2s bands of N, O and F, is left out, so its count can be short. That limit may run through a band here, so the marks and centres of N 2p may depend on it."]}, "run_times": {"this_property": ["Our DFT code, r²SCAN+rVV10 single point with density of states (76 atoms, 45 k-points, 308-point k-mesh for the density of states): 3.0 min on 16 vCPUs (AMD EPYC)."]}}